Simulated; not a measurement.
{"film": "amorphous In–Ga oxide (In:Ga = 1:1)", "defect": "an oxygen vacancy", "series": "Oxygen vacancies in amorphous In–Ga oxide (In:Ga = 1:1), from site to site", "method": "Plane-wave PAW DFT in our DFT code, at the one k-point (¼, ¼, ¼) and at the film's own fixed lattice. r²SCAN found the structures, with the middle of a smooth cutoff at 330 eV in the searches and then at 540 eV. HSE06, DD-PBE0 and HISS are single points at those structures, at 510 eV. DD-PBE0 has 1/ε∞ = 0.275 of exact exchange, by the film's calculated ε∞, and HISS is a double range-separated hybrid. An even number of electrons was relaxed without spin, and then tested for a lower magnetic state in r²SCAN, but in the hybrids only at saddles with a narrow gap. \"HSE06, relaxed\" is no single point, but has each structure converged again in HSE06. At each charge DFT relaxed starting structures about the site, and for a full shell that stayed there a learned potential proposed more. The lowest form at the site was taken, which needn't be the lowest in the cell. Where hops were searched, it then settled, step by step, into any lower minimum that it reaches with its electrons kept, either over less than 0.2 eV or, if that minimum is no hop away, by a way no higher than its lowest hop. Values are for the settled form unless they say otherwise. A vacancy lies at that O site of the perfect film which is left over when all O are matched to those by the least movement, so it can move while trapped electrons stay on some of the same metals. An ionised one often settles at another site, and its main level then includes that move. Annealing, which wasn't done, would let an ionised one find lower sites and the glass close up further about it, and so raise its levels. A formation energy has the Fermi level at the conduction edge, counts O from ½O₂ and H from ½H₂ at rest, and has Kumagai and Oba's correction for a charge's images. A level (q/q′) is the Fermi level at which those charges tie. Levels are counted from the same method's conduction edge in the perfect cell, with its atoms at rest, so a negative one is in the gap and a positive one in the band. That edge is at Γ, from a 2×2×2 mesh. Electrons that spread over more than a quarter of the atoms are the band's, and give no value. Atoms' shares and charges, lengths and harmonic wavenumbers are r²SCAN's. A free energy adds the ideal gas and three modes for each atom that comes or goes, and no other change in the film's vibrations or edges. To see whether the glass itself had relaxed, each full shell's form was undone, with any missing O put back in the best of up to 25 holes. A form one hop away wasn't, and may include such a gain. It's the end of one of the lowest few hops, and others may end lower. In, Ga and Zn count as bonded to O within 2.65, 2.35 and 2.5 Å, and to H within 2.45, 2.2 and 2.25. A bond to O is broken or made if it passes that by 0.15 Å on both sides. Coordinates are in Å from the O, the vacant site, the H or the middle of two H.", "film's_making": "The film is modelled by 8 cubic, periodic and stoichiometric cells of 180 atoms, with no surface and no hydrogen of their own. A learned potential cooled each from a melt, at 10 K/ps from 1,900 to 700 K, at no pressure. r²SCAN relaxed the cells to zero pressure, though a cube keeps a shear stress of about 1 GPa, and aged them: it put a vacancy (neutral, and +2) or a proton at each O, or a hydride beside each metal atom, relaxed, undid that and relaxed again, and kept any form that was over 0.04 eV lower with no O–O or metal–metal bond. A wider search can still find lower ones. A sputtered or ALD film isn't made so, and its structure may differ.", "known_errors": "At 34 sites r²SCAN's search was repeated with twice the effort and another seed. Of their 60 forms, 49 kept their energy within 0.05 eV. Seven came out lower, by up to 0.4 eV (about 30% of r²SCAN's gap), and four higher, by up to 0.75. Forms in five compositions were relaxed again in cells eight times as large, in r²SCAN at the lower cutoff and with no new search. Some bare vacancies then gave their electrons to the band, and fell by 0.4 to 1.5 eV (30% of r²SCAN's gap or more), so the small cell can hold forms that a film wouldn't. They were all three neutral ones whose filled level lay within 0.3 eV of the conduction edge, three of 13 from there to 0.7, and seven of nine at +1 within 0.6, but none of 13 deeper forms. With electrons kept at the defect, 39 levels moved by 0.05 eV (root mean square; 4% of that gap), and 81 formation energies by 0.06, but 20 others, in which more than five atoms move over 0.5 Å, by 0.18 (15%). At the same structures, 16 r²SCAN levels differed in VASP by 0.04 eV, and 40 formation energies by 0.07 (root mean squares; 3 and 5% of the gap). From each method's conduction edge, 29 levels lay on average 0.57 eV higher in r²SCAN than in the RPA with G₀W₀'s edge, and 0.40 higher in HSE06 (19 and 14% of G₀W₀'s gap). DD-PBE0's and HISS's differed from the RPA's by 2 and 5% of it (root mean squares), though their gaps are 17% wider. Where the ionised vacancy barely stays at its site, how far it settles depends on the search. ", "lab_check": "We found no measured thermodynamic level or formation energy of this defect in an amorphous film, so those and their trends with composition are unchecked. In crystalline ZnO, each method makes the vacancy deep, with no stable +1 charge, as is observed. Its filled level's depth there was 32% (1.0 eV) less than its absorption peak's energy in HSE06, which misses our bar of 0.8 eV, and 9 to 11% less in DD-PBE0 and HISS. With no bar set, 53 neutral vacancies' filled levels in amorphous InGaZnO₄ were compared with the mean optical depths of states in two sorts of transistor, which were put down to vacancies only by comparison with DFT. On average HSE06's were 17 and 31% too shallow, DD-PBE0's 36 and 13% too deep, and HISS's within 15%. HSE06's gap of amorphous InGaZnO₄ is 21% under measured ones, and DD-PBE0's and HISS's are 8 to 9% over.", "cell": {"atoms": "In36 Ga36 O108", "side_Å": 13.26, "film's_density_g/cm³": 6.02}, "site": "cell 7, site 74 (In3Ga), an O that was chosen at random, apart from its cell's others", "that_O_in_the_perfect_film": {"its_metals_(and_how_many_O_each_has)": "Ga at 1.85 Å (4 O), In at 2.23 Å (6 O), In at 2.29 Å (6 O), In at 2.34 Å (6 O)", "Bader_charge_e": -1.31, "electron's_potential_energy_over_the_mean_at_O_eV": -0.24, "atoms_within_3.5_Å_xyz": "O 0.00 0.00 0.00; Ga -0.26 1.78 -0.46; In 0.98 -0.02 2.00; In -1.30 -1.78 0.63; In 1.15 -0.38 -2.00; O 1.22 1.71 -1.64; O 0.15 -1.87 2.03; O 0.16 -2.22 -1.75; O -0.78 1.05 2.66; O -1.91 1.88 -1.31; O 2.37 1.45 1.19; O 0.24 3.23 0.61; O -2.63 -1.82 -0.87; O 2.72 -1.34 1.59; O 3.17 -0.46 -1.37"}, "cell's_gap_eV": {"r²SCAN": 1.74, "HSE06": 2.77, "DD-PBE0": 3.71, "HISS": 3.72, "HSE06, relaxed": 2.83}, "calculated_static_permittivity_in_the_correction": 12.9, "charges": [{"charge": "+2", "starting_structures": "26, of which 4 went to another place or bonding", "has_settled_at_another_O_site": {"its_metals_(and_how_many_O_each_has)": "Ga at 1.87 Å (4 O), In at 2.14 Å (6 O), In at 2.38 Å (6 O), In at 2.39 Å (6 O)", "Bader_charge_e": -1.31, "electron's_potential_energy_over_the_mean_at_O_eV": 0.25}, "from_the_chosen_site_Å": 4.68, "film's_change": {"furthest_move": "O by 2.54 Å", "move_over_0.5_Å": "7 O and 2 Ga", "bonds_broken": "4 In–O and 2 Ga–O", "bonds_made": "4 In–O and 5 Ga–O"}, "atoms_within_3.5_Å_xyz": "O 1.16 -1.24 1.47; In -0.73 2.26 -0.13; In 0.24 -0.35 -2.50; O -0.39 1.53 -2.04; Ga 2.43 0.05 1.16; In -1.83 -1.98 -0.07; O 1.52 -1.68 -1.48; O -1.45 -1.47 -2.03; O -1.67 -1.30 1.99; O 2.87 0.50 -0.51; O -2.53 1.75 0.60; Ga -0.04 -1.28 2.90; O 1.30 2.90 -0.14; O -0.32 2.63 2.10", "formation_energy_eV": {"r²SCAN": 3.2, "HSE06": 3.37, "DD-PBE0": 4.22, "HISS": 4.47}, "of_which_the_images'_correction_in_r²SCAN_eV": 0.39, "a_lower_form_one_hop_away": {"hop": "the vacancy moves", "barrier_in_r²SCAN_eV": 0.6, "formation_energy_eV": {"r²SCAN": 2.37, "HSE06": 2.59, "DD-PBE0": 3.45, "HISS": 3.72, "HSE06, relaxed": 2.64}}, "formation_energy_at_the_chosen_site,_before_it_settles_eV": {"r²SCAN": 3.95, "HSE06": 3.99, "DD-PBE0": 4.83, "HISS": 5.08, "HSE06, relaxed": 4.02}}, {"charge": "+1", "starting_structures": "6, of which 3 gave electrons to the conduction band", "trapped_electrons": {"of_the_highest_filled_level": "Ga with 3 O has 33% (and gains 0.52 e), In with 5 O has 6% (and gains 0.12 e)", "closest_of_those_metals": "Ga–In at 3.23 Å, against 3.29 in the perfect film"}, "film's_change": {"furthest_move": "In by 0.36 Å"}, "trapped_electrons'_Kohn–Sham_level_eV": {"r²SCAN": -0.99, "HSE06": -1.56, "DD-PBE0": -2.42, "HISS": -2.19, "HSE06, relaxed": -1.49}, "formation_energy_eV": {"r²SCAN": 4.62, "HSE06": 4.63, "DD-PBE0": 5.08, "HISS": 5.42, "HSE06, relaxed": 4.64}, "of_which_the_images'_correction_in_r²SCAN_eV": 0.12}, {"charge": "0", "starting_structures": "33, of which 5 gave electrons to the conduction band", "trapped_electrons": {"of_the_highest_filled_level": "Ga with 3 O has 28% (and gains 0.85 e), In with 5 O has 10% (and gains 0.29 e)", "closest_of_those_metals": "Ga–In at 2.80 Å, against 3.29 in the perfect film"}, "film's_change": {"furthest_move": "In by 0.35 Å"}, "atoms_within_3.5_Å_xyz": "Ga -0.21 1.54 -0.24; In 0.88 0.07 1.89; In 1.26 -0.33 -2.24; O 1.29 1.64 -1.55; In -1.48 -2.00 0.82; O 0.13 -1.83 1.99; O 0.20 -2.09 -1.71; O -1.83 1.78 -1.25; O -0.86 1.01 2.79; O 2.50 1.50 1.25; O 2.64 -1.25 1.46; O -2.62 -1.82 -0.82; O 0.30 3.23 0.62", "trapped_electrons'_Kohn–Sham_level_eV": {"r²SCAN": -0.88, "HSE06": -1.46, "DD-PBE0": -2.31, "HISS": -2.01, "HSE06, relaxed": -1.47}, "formation_energy_eV": {"r²SCAN": 4.16, "HSE06": 3.96, "DD-PBE0": 4.03, "HISS": 4.46, "HSE06, relaxed": 3.96}, "a_lower_form_one_hop_away": {"hop": "the vacancy moves", "barrier_in_r²SCAN_eV": 1.83, "formation_energy_eV": {"r²SCAN": 3.15, "HSE06": 2.99, "DD-PBE0": 3.07, "HISS": 3.52, "HSE06, relaxed": 2.99}}}], "level_(+2/0)_from_the_conduction_edge_eV": {"r²SCAN": 0.48, "HSE06": 0.3, "DD-PBE0": -0.09, "HISS": -0.01}, "that_level_with_the_lower_forms_one_hop_away_eV": {"r²SCAN": 0.39, "HSE06": 0.2, "DD-PBE0": -0.19, "HISS": -0.1, "HSE06, relaxed": 0.18}, "stable_charge_at_the_conduction_edge,_before_any_hop": {"r²SCAN": "+2", "HSE06": "+2", "DD-PBE0": "0", "HISS": "0"}, "those_methods_agree_on_it": false, "levels_with_every_charge_at_the_chosen_site_eV": {"(+2/0)": {"r²SCAN": 0.1, "HSE06": -0.02, "DD-PBE0": -0.4, "HISS": -0.31, "HSE06, relaxed": -0.03}, "(+2/+1)": {"r²SCAN": 0.67, "HSE06": 0.63, "DD-PBE0": 0.25, "HISS": 0.34, "HSE06, relaxed": 0.62}, "(+1/0)": {"r²SCAN": -0.46, "HSE06": -0.67, "DD-PBE0": -1.05, "HISS": -0.96, "HSE06, relaxed": -0.68}}, "correlation_energy_U_there,_the_second_electron's_level_less_the_first's_eV": {"r²SCAN": -1.13, "HSE06": -1.3, "DD-PBE0": -1.3, "HISS": -1.29, "HSE06, relaxed": -1.3}, "repeats": [{"method": "Exact exchange with RPA correlation in our DFT code, on r²SCAN's orbitals, with a screening cutoff of 200 eV and at the same k-point and structures. The program warns of so coarse a mesh, but in one InGaZnO₄ cell a 2×2×2 one moved a level and two barriers by under 0.01 eV (about 1% of a barrier). The gap and the edge are G₀W₀'s, on r²SCAN, with a 2×2×2 mesh and a screening cutoff of 100 eV, and the images' correction is r²SCAN's.", "cell's_gap_eV": 3.17, "level_(+2/0)_from_the_conduction_edge_eV": -0.07}], "notes": ["At charge +2, relaxing in HSE06 led to another structure, with a move of 0.6 Å, so that has no value."], "note_on_the_runs": "A run of rough relaxations has up to four, with the time of all and the steps of the longest.", "run_times": ["rough r²SCAN relaxations of a search, in our DFT code, 36 runs (179 to 180 atoms): 55 to 671 s each on 8 vCPUs (AMD EPYC, Intel Xeon).", "relaxations with a learned potential, and not DFT, 2 runs (179 atoms): 6 to 8 s each on one shared H100.", "r²SCAN relaxation and single point, in our DFT code, 5 runs (179 to 180 atoms): 242 to 687 s each on 8 vCPUs (AMD EPYC).", "single points in HSE06, DD-PBE0, HISS, with the search for lower states, in our DFT code, 5 runs (179 to 180 atoms): 38 to 138 s each on one H200.", "HSE06 relaxation and single point, in our DFT code, 5 runs (179 to 180 atoms): 24 to 56 s each on one H200.", "rough r²SCAN relaxations of a search, in our DFT code, 3 runs (179 atoms): 438 to 861 s each on 4 vCPUs (Intel Xeon).", "the molecule O₂ in each method, in our DFT code (2 atoms): 256 s on 8 vCPUs (AMD EPYC).", "r²SCAN force constants by finite differences, in our DFT code (180 atoms): 305 s on 8 vCPUs (AMD EPYC).", "single point with r²SCAN, then GW, in our DFT code (180 atoms): 45 s on one H200.", "single point with r²SCAN, then the RPA, in our DFT code, 2 runs (179 atoms): 104 to 107 s each on one H200.", "r²SCAN relaxation and single point, in our DFT code (180 atoms): 15 s on one H200.", "single points in r²SCAN, HSE06, DD-PBE0, HISS, with the search for lower states, in our DFT code (180 atoms): 165 s on one H100.", "single points in HSE06, with the search for lower states, in our DFT code (180 atoms): 39 s on one H200."]}